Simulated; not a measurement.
{"formula": "ZrAu6Zn", "space_group": "C2/m", "property": "Mössbauer parameters", "of": {"nucleus": "197Au"}, "method": {"name": "r²SCAN", "program": "dft", "known_error": "Those of linear gold(I) were 11 to 38% too small, and those of square-planar gold(III) up to 1.9 mm/s off, most of all where the measured one is near zero."}, "notes": ["Spin–orbit coupling is left out, which can move the gradients at and beside Au. In our tests it moved some heavy elements' by next to nothing, and Bi's in Bi₂Se₃ by over half."], "structure": {"cell": {"a": 9.181, "b": 4.214, "c": 7.994, "beta": 115.13}, "sites": [["Zr", "2a", 0, 0, 0], ["Au", "4i", 0.2356, 0, 0.3755], ["Au", "4i", 0.2536, 0, 0.8713], ["Au", "4i", 0.4924, 0, 0.2576], ["Zn", "2c", 0, 0, 0.5]], "relaxed_in": "r²SCAN", "starting_structure": "a calculated one from the Alexandria database"}, "values": {"sites": {"Au1": {"isomer_shift_mm_per_s": null, "quadrupole_splitting_mm_per_s": 0.76, "Vzz_1e21_V_per_m2": 7.11, "asymmetry": 0.13, "Vzz_axis": "at 73° to its shortest bond (to Zn)"}, "Au2": {"isomer_shift_mm_per_s": null, "quadrupole_splitting_mm_per_s": -0.41, "Vzz_1e21_V_per_m2": -3.81, "asymmetry": 0.14, "Vzz_axis": "at 33° to its shortest bond (to Zn)"}, "Au3": {"isomer_shift_mm_per_s": null, "quadrupole_splitting_mm_per_s": -0.6, "Vzz_1e21_V_per_m2": -5.61, "asymmetry": 0.06, "Vzz_axis": "at 82° to its shortest bond (to Zn)"}}}, "ground_state": {"method": "r²SCAN", "program": "dft", "energy_above_hull_meV_per_atom": 45, "magnetic_order": "none"}, "notes_on_the_results": {"notes": ["The parameters are for atoms at rest. Velocities are for the γ ray of 77.3 keV. The splitting has the sign of eQVzz, for the ground level's tabulated quadrupole moment Q of +547 mb (Stone, IAEA, INDC(NDS)-0833, 2021). A site's number counts its element's sites in the structure's order.", "At Au1 the isomer shift comes out as +1.23 mm/s.", "At Au2 the isomer shift comes out as +2.17 mm/s.", "At Au3 the isomer shift comes out as +1.27 mm/s.", "By Löwdin's projections in the DFT code, Au1's d orbitals hold 9.73 electrons, and dxy + dx²−y² − (dxz + dyz)/2 − dz² is +0.05, with z along the axis of Vzz; Au2's d orbitals hold 9.66 electrons, and dxy + dx²−y² − (dxz + dyz)/2 − dz² is +0.01, with z along the axis of Vzz; Au3's d orbitals hold 9.71 electrons, and dxy + dx²−y² − (dxz + dyz)/2 − dz² is −0.02, with z along the axis of Vzz. These counts move charge from anions to cations, so they compare only between sites with like neighbours, and to about 0.03 electron. A positive imbalance makes Vzz more positive, but uneven p orbitals, which aren't counted, often outweigh it.", "The isomer shift is against a source in Pt, from the density at the nucleus by a straight line that is fitted to the measured shifts of 12 sites. It misses those by nearly a fifth of their range, so the shift isn't given as a value."]}, "run_times": {"this_property": ["r²SCAN single point with electric field gradients (8 atoms, 2,880 k-points): 44 s on 16 vCPUs (Intel Xeon).", "r²SCAN single point with electric field gradients on a coarser k-mesh as a check (8 atoms, 1,536 k-points): 2.0 min on 4 vCPUs (Intel Xeon).", "r²SCAN single point (8 atoms, 720 k-points): 16 s on 16 vCPUs (AMD EPYC).", "Together these used 24 vCPU-minutes."]}}